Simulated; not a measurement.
{"formula": "Ba4BiP", "space_group": "P4/mmm", "property": "relaxed structure and formation energy", "method": {"name": "r²SCAN+rVV10", "program": "dft"}, "notes": ["A learned potential took the relaxation's first steps, and DFT finished it. No distortion of lower symmetry was looked for, except any that an order of spins or orbitals brings, so the crystal may be unstable against one.", "The values with spin–orbit coupling rest on a further run, with no atom moved. All the others leave it out.", "The hull is built from a list of measured and predicted phases of these elements, in the same method. Most of those were relaxed by a learned potential and then loosely by DFT, which in a few left the potential's cell as it was.", "Without spin–orbit coupling, which lowers free atoms of Tl, Pb, Bi and Po, the cohesive energy is too high.", "The states at the Fermi level are averaged over about 0.1 eV.", "The formation energy is relative to bcc Ba, rhombohedral Bi and black P (measured enthalpies usually start from red P or else from white P, which lies higher).", "Our list of phases has no other structure of this formula, so none was compared."], "values": {"formation_energy_eV_per_atom": -0.995, "energy_above_hull_meV_per_atom": 68, "cohesive_energy_eV_per_atom": 3.49, "band_gap_eV": 0.0, "states_at_fermi_level_per_eV_per_atom": 0.49, "unenhanced_sommerfeld_coefficient_mJ_per_K2_per_mol_of_atoms": 1.15, "density_g_per_cm3": 5.19, "volume_Å3_per_atom": 42.09, "magnetic_order": "none", "formation_energy_with_spin_orbit_eV_per_atom": -0.989, "band_gap_with_spin_orbit_eV": 0.0, "states_at_fermi_level_with_spin_orbit_per_eV_per_atom": 0.49, "dimensions_of_bonding": 3, "is_polar": false, "nearest_neighbours_Å": {"Ba–P": 3.33, "Ba–Bi": 3.57}, "neighbours": {"Ba": "2 P at 3.33 Å and 2 Bi at 3.57 Å", "Bi": "8 Ba at 3.57 Å [cube]", "P": "8 Ba at 3.33 Å [PBa₈ cube]"}, "shortest_distances_of_other_pairs_Å": {"Ba–Ba": 3.61}, "lowest_mixture_of_other_formulas": [{"formula": "Ba5BiP2", "space_group": "I4/mcm", "share_of_atoms": 0.444, "formation_energy_eV_per_atom": -1.207, "structure_is_by_analogy": true}, {"formula": "Ba5Bi2P", "space_group": "Pnma", "share_of_atoms": 0.444, "formation_energy_eV_per_atom": -1.184, "structure_is_by_analogy": true}, {"formula": "Ba", "share_of_atoms": 0.111}], "energy_above_that_mixture_meV_per_atom": 68}, "structure": {"cell": {"a": 5.598, "c": 8.059}, "sites": [["Ba", "4i", 0, 0.5, 0.2759], ["Bi", "1a", 0, 0, 0], ["P", "1d", 0.5, 0.5, 0.5]], "relaxed_in": "r²SCAN+rVV10", "before_relaxation": {"source": "a calculated one from the Alexandria database", "space_group": "P4/mmm", "cell": {"a": 5.679, "c": 8.171}, "sites": [["Ba", "4i", 0, 0.5, 0.2745], ["Bi", "1a", 0, 0, 0], ["P", "1d", 0.5, 0.5, 0.5]]}}, "notes_on_the_results": {"notes": ["No lower state came from starting with parallel or opposed spins."], "on_the_method": {"known_error": "On compounds with a large volume per atom in our tests, it missed measured formation enthalpies by 0.06 eV per atom and volumes by 1.7% on average. Its competing phases and elements may have used any of our builds. Put on one zero, their energies agreed within 0.13 meV per atom in nine of ten, but about one magnetic run in fifty ended in another state."}}, "run_times": {"relaxation_and_ground_state": ["The learned potential PET-MAD, first guess at the structure, which DFT may not use (6 atoms): 17 s on 4 vCPUs (AMD EPYC).", "r²SCAN+rVV10 single point, 8 runs (6 atoms): from 8 s (150 k-points, light settings) to 29 s (150 k-points, spin-polarised, light settings) on 4 vCPUs (Intel Xeon), summing to 2.2 min.", "r²SCAN+rVV10 single point, 2 runs (12 atoms, 100 k-points, spin-polarised, light settings): 6 to 12 s each on 16 vCPUs.", "r²SCAN+rVV10 relaxation (6 atoms, 150 k-points, 6 steps): 17 s on 4 vCPUs (Intel Xeon).", "r²SCAN+rVV10 relaxation (6 atoms, 384 k-points, 4 steps): 6 s on 16 vCPUs (AMD EPYC).", "r²SCAN+rVV10 single point with band energies (6 atoms, 245 k-points, bands at 108 k-points): 10 s on 16 vCPUs (Intel Xeon).", "r²SCAN+rVV10 single point with density of states (6 atoms, 72 k-points, 576-point k-mesh for the density of states): 19 s on 4 vCPUs (Intel Xeon).", "r²SCAN+rVV10+SOC single point with density of states (6 atoms, 72 k-points, 576-point k-mesh for the density of states): 28 s on 16 vCPUs (Intel Xeon).", "Together these used 29 vCPU-minutes."]}}